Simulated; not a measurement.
{"formula": "Ba3V2O8", "space_group": "R-3m", "property": "the optical frequencies, with the atoms that move in each", "method": {"name": "lattice dynamics at Γ, starting from the crystal as relaxed in r²SCAN", "program": "our DFT code", "run_in": "r²SCAN", "as_run": ["Our DFT code calculated the vibrations at Γ by perturbation theory in r²SCAN, for the relaxed crystal."], "in_general": "The harmonic frequencies at the zone centre of the primitive cell are calculated in the ground state's own method and magnetic order, for a metal or an insulator. They leave out the longitudinal shift, anharmonicity and the rest of the zone, so they can't show that a crystal is stable. Against 15 or more crystals' measurements, r²SCAN's and HSE06's highest frequency was typically 2 or 3% off, more if soft. Our DFT code gives the force constants, or VASP the forces on displaced atoms, from which our own scripts take them. The scripts impose the crystal's symmetry and the acoustic sum rule, and find the modes."}, "notes": ["Our DFT code calculated the vibrations at Γ by perturbation theory in r²SCAN, for the relaxed crystal."], "structure": {"cell": {"a": 5.79, "c": 21.344}, "sites": [["Ba", "3a", 0, 0, 0], ["Ba", "6c", 0, 0, 0.2051], ["V", "6c", 0, 0, 0.4072], ["O", "6c", 0, 0, 0.3276], ["O", "18h", 0.161, 0.839, 0.5657]], "relaxed_in": "r²SCAN", "starting_structure": "a measured one from the Crystallography Open Database"}, "values": {"lowest_optical_vibration_at_Γ_in_cm⁻¹": 41, "highest_vibration_at_Γ_without_the_longitudinal_shift_in_cm⁻¹": 872}, "notes_on_the_results": {"notes": ["Optical vibrations at Γ in cm⁻¹, each with the element that has the largest share of its kinetic energy: 41 (×2, 67% Ba), 95 (100% O), 102 (×2, 97% Ba), 103 (×2, 52% Ba), 107 (93% Ba), 117 (100% O), 128 (×2, 58% O), 136 (99% Ba), 162 (36% Ba), 166 (×2, 77% O), 169 (×2, 98% O), 181 (50% V), 328 (×2, 100% O), 346 (×2, 91% O), 358 (×2, 81% O), 377 (79% O), 380 (×2, 79% O), 420 (91% O), 794 (×2, 64% O), 799 (×2, 64% O), 823 (73% O), 846 (64% O), 861 (100% O), 872 (94% O). In a polar crystal these are the transverse frequencies.", "Each element's frequency in cm⁻¹, if one of its atoms moved in every primitive cell, all in step, with the other atoms held, as a root mean square over sites and directions: Ba 100, V 520 and O 472. The root mean square of all the frequencies at Γ, with the three acoustic ones as zero, is 425 cm⁻¹."]}, "run_times": {"this_calculation": ["Our DFT code, r²SCAN DFPT Γ-point phonons with their ground state (13 atoms, 4×4×4 k-mesh): 41 s on 16 vCPUs (Intel Xeon)."]}}